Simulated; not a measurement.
{"property": "binding energies and charge levels of a defect pair", "host": "4H-SiC", "formula": "SiC", "space_group": "P6_3mc", "defect": "N on a site of C next to an interstitial H", "symbol": "N_C–H_i", "method": "The defects' values and the gaps are calculated by DFT, and not measured. The main ones are the hybrid HSE06's, with r²SCAN's beside them where those were obtained. The program is the DFT code, a plane-wave PAW code, at 420 eV, with one mean-value k-point in each supercell. In every functional the cell is held at r²SCAN's lattice, and the host's sites and the distances between them are r²SCAN's. At each charge r²SCAN relaxed many starts in the small cell (sites, bonds made or broken, spins and random moves), and the best of those in the main cell. HSE06 then relaxed the best few at the charges that might be stable, with further starts where a carrier might settle on one atom. In the main cell the lowest states' energies add r²SCAN's change from that k-point to a 2×2×2 mesh. Charged cells have Kumagai and Oba's correction (Phys. Rev. B 89, 195205), by our own code, with the static permittivity. Band edges are the perfect crystal's in the same functional, a hybrid's from a coarse mesh plus r²SCAN's change to a fine one, and they aren't shifted to the measured gap. As a check of the size, r²SCAN's lowest structures were relaxed again in the large cell. There is no spin–orbit coupling, dispersion term or vibrational energy. Each run's spin is collinear and fixed. Open shells with no net spin were tried only on dangling bonds in a covalent crystal, or where some moments had turned over by themselves. Holes on separate anions were mostly tried only with parallel spins, so their net spin is undecided.", "known_error": "Against 60 measured levels of pairs, most of them in Si and none a deep one in an oxide, this method's HSE06 missed by 0.09 eV on average and by at most 0.42, so close levels or spins may be in the wrong order, and 14 of the 60 came out metastable or at or beyond a band's edge. Against 18 measured binding energies HSE06 missed by 0.21 eV on average and by at most 0.74, nearly always binding too strongly. Other functionals' values weren't checked against measurements. Levels in wide-gap oxides and nitrides are probably less sure, since they move with the share of exact exchange. The large cell moved about 95% of r²SCAN's levels and bindings by 0.09 eV or less, though it tends to move a layered host's further. Searching 61 defects again, with three times the random moves, found a lower state in HSE06 for 5 of them, by 0.2 to 0.5 eV, and at 7 of 183 stable charges.", "definitions": "The two parts are nearest neighbours of their kinds of site, and an interstitial lies beside its partner or on an atom beside it. A binding energy is the separate parts' energy less the pair's, so it's positive where they attract. At a fixed charge the parts share it in the cheapest way that their counted states allow, which may leave a hole (h⁺) or an electron (e⁻) to the crystal. At a given Fermi level each has its own stable charge, and electrons come and go at that level. A neutral defect is the lowest of its neutral state and its charged ones with their carriers given to the crystal, at the band's edge or self-trapped. Each charge has the lowest sites, shape and spin that were found for it, so a level may join states on unlike sites. Levels are thermodynamic. Stable charges, structures and unlabelled values are HSE06's. A level at or just beyond an edge is of a localised state, and may lie inside the real gap, above all where HSE06's is too narrow. Another functional's values are for the same charges, from its own valence band, and may lie outside its own gap. They're left out where no such state was obtained in it, or its lowest isn't counted. A state isn't counted if a carrier has over 30% of its weight spread on the far half of the atoms, so shallow, hydrogen-like levels are missing, and such a donor or acceptor shows as charged across the gap. Nor is one in which the host breaks down at an extreme charge, by joining its anions with more holes than the parts bring or by further atoms leaving their sites, though most that have a milder charge's shape do count, as do most pairs with v_O at +2. Such states weren't searched in full. A state's energy is its cell's less the perfect cell's, with its electrons exchanged at the valence band's top and no reservoir for its atoms. Its nearest atoms are in Å from its middle. An atom's moment is the spin in its share of the cell, which can be a neighbour's dangling bond's. A small v is a vacancy.", "notes_with_values_in_HSE06_unless_they_name_another_method": [], "band_gap_eV": {"HSE06": 3.14, "r2SCAN": 2.6}, "binding_energies": {"at_fixed_charge": [{"reaction": "N_C(+1) + H_i(+1) → N_C–H_i(+2)", "binding_eV": {"HSE06": -0.44, "r2SCAN": -0.43}}, {"reaction": "N_C(+1) + H_i(-1) → N_C–H_i(0)", "binding_eV": {"HSE06": 0.74, "r2SCAN": 0.74, "r2SCAN_in_the_large_cell": 0.73}}], "by_fermi_level_in_HSE06": [{"fermi_level": "the valence band's top", "reaction": "N_C(+1) + H_i(+1) → N_C–H_i(+2)", "binding_eV": {"HSE06": -0.44}}, {"fermi_level": "mid-gap", "reaction": "N_C(+1) + H_i(+1) + 2 e⁻ → N_C–H_i(0)", "binding_eV": {"HSE06": 0.34}}, {"fermi_level": "the conduction band's bottom", "reaction": "N_C(+1) + H_i(-1) → N_C–H_i(0)", "binding_eV": {"HSE06": 0.74}}], "between_neutral_defects_in_HSE06": {"binding_eV": {"HSE06": 2.68}, "with_their_carriers_in_the_crystal": ["N_C(+1)"]}}, "stable_charges_in_HSE06": [2, 0], "charge_transition_levels": [{"transition": "(+2/0)", "above_valence_band_eV": {"HSE06": 1.18, "r2SCAN": 0.76}, "below_conduction_band_in_HSE06_eV": 1.96}], "levels_of_metastable_charges_between": [{"transition": "(+2/+1)", "above_valence_band_eV": {"HSE06": 1.89, "r2SCAN": 1.43}, "below_conduction_band_in_HSE06_eV": 1.25}, {"transition": "(+1/0)", "above_valence_band_eV": {"HSE06": 0.47, "r2SCAN": 0.09}, "below_conduction_band_in_HSE06_eV": 2.67}], "parts_alone": {"N_C": {"stable_charges_in_HSE06": [1], "charge_transition_levels": []}, "H_i": {"stable_charges_in_HSE06": [1, -1], "charge_transition_levels": [{"transition": "(+1/-1)", "above_valence_band_eV": {"HSE06": 1.77, "r2SCAN": 1.34, "r2SCAN_in_the_large_cell": 1.34}, "below_conduction_band_in_HSE06_eV": 1.37}], "levels_of_metastable_charges_between": [{"transition": "(+1/0)", "above_valence_band_eV": {"HSE06": 2.34, "r2SCAN": 1.88, "r2SCAN_in_the_large_cell": 1.88}, "below_conduction_band_in_HSE06_eV": 0.8}, {"transition": "(0/-1)", "above_valence_band_eV": {"HSE06": 1.2, "r2SCAN": 0.81, "r2SCAN_in_the_large_cell": 0.8}, "below_conduction_band_in_HSE06_eV": 1.94}]}}, "states": [{"method": "HSE06, with r²SCAN's change to the finer mesh in its energy", "charge": 2, "stable_for_fermi_levels_eV": [0.0, 1.18], "net_spin_μB": 0, "structure": "One H lies between the sites, with 1 C at 1.11 Å. One N lies on a 4-fold site of C, with 4 Si at 1.88 to 1.92 Å. Those two atoms are 3.01 Å apart.", "energy_eV": {"HSE06": -150.361}, "of_which_Kumagai_Oba_correction_eV": 0.686, "nearest_atoms": ["H 0.33 -0.81 1.23", "N -0.33 0.81 -1.23", "C 1.14 -0.05 1.24", "Si 1.27 -2.04 2.02", "Si 1.23 -0.07 -0.65", "Si -0.33 2.61 -0.58", "Si -1.89 -0.09 -0.58", "Si -0.33 0.80 -3.14", "Si -0.39 0.89 1.98", "C -0.31 -2.76 1.33", "C -1.85 -0.07 1.30", "Si -1.87 -1.87 1.95"], "next_state_found": {"method": "HSE06", "higher_by_eV": {"HSE06": 0.05}, "net_spin_μB": 0, "structure": "One N lies on a 4-fold site of C, with 4 Si at 1.89 to 1.92 Å. One H lies between the sites, with 1 C at 1.11 Å. Those two atoms are 2.57 Å apart."}}, {"method": "HSE06, with r²SCAN's change to the finer mesh in its energy", "charge": 1, "stable_for_fermi_levels_eV": null, "net_spin_μB": 1, "structure": "One H lies between the sites, with 3 Si at 1.92 to 2.00 Å, 3 C at 2.06 to 2.12 Å and 1 N at 2.29 Å. One N lies on a 4-fold site of C, with 4 Si at 1.89 to 1.92 Å and 1 H at 2.29 Å. Those two atoms are 2.29 Å apart. Its largest moments, in μB, are 0.46 on H.", "energy_eV": {"HSE06": -148.469}, "of_which_Kumagai_Oba_correction_eV": 0.181}, {"method": "HSE06, with r²SCAN's change to the finer mesh in its energy", "charge": 0, "stable_for_fermi_levels_eV": [1.18, 3.14], "net_spin_μB": 0, "structure": "One H lies between the sites, with 3 Si at 1.66 to 1.98 Å. One N lies on a 4-fold site of C, with 4 Si at 1.84 to 1.93 Å and 1 H at 2.16 Å. Those two atoms are 2.16 Å apart.", "energy_eV": {"HSE06": -147.999}, "of_which_Kumagai_Oba_correction_eV": 0, "nearest_atoms": ["H -0.75 0.43 0.64", "N 0.75 -0.43 -0.64", "Si 0.55 1.33 0.11", "Si -0.88 -1.14 0.11", "Si 2.23 -1.29 0.05", "Si 0.69 -0.40 -2.49", "Si -2.39 1.38 0.06", "C 0.69 1.40 1.99", "C -0.86 -1.30 1.99", "C -0.89 2.32 -0.60", "C -2.45 -0.39 -0.60", "C -2.41 1.39 1.96", "Si 0.66 -0.38 2.61"], "next_state_found": {"method": "HSE06, with r²SCAN's change to the finer mesh in its energy", "higher_by_eV": {"HSE06": 0.05}, "net_spin_μB": 0, "structure": "One H lies between the sites, with 4 Si at 1.69 to 1.95 Å. One N lies on a 4-fold site of C, with 4 Si at 1.85 to 1.93 Å and 1 H at 2.15 Å. Those two atoms are 2.15 Å apart."}}], "search": {"charges_tried": [-2, -1, 0, 1, 2, 3, 4], "r2SCAN_relaxations_in_the_small_cell": 469, "r2SCAN_relaxations_in_the_main_cell": 36, "HSE06_relaxations": 13}, "host_crystal": {"lattice": "relaxed in r²SCAN", "primitive_cell_Å": ["3.0775 0.0000 0.0000", "-1.5388 2.6652 0.0000", "0.0000 0.0000 10.0765"], "atoms_Å": ["Si 0.0000 0.0000 10.0762", "Si 0.0000 0.0000 5.0380", "Si 0.0000 1.7768 2.5194", "Si 1.5388 0.8884 7.5577", "C 0.0000 0.0000 1.8885", "C 0.0000 0.0000 6.9268", "C 0.0000 1.7768 4.4143", "C 1.5388 0.8884 9.4526"], "static_permittivity_in_r2SCAN_xx_yy_zz": [9.7, 9.7, 10.4], "supercells": {"small": {"atoms": 96, "nearest_image_Å": 10.7}, "main": {"atoms": 160, "nearest_image_Å": 12.3, "matrix": [[0, 4, 0], [2, -1, -1], [-5, -2, 0]], "k_point": [0.188, 0.145, 0.25]}, "large": {"atoms": 320, "nearest_image_Å": 15.9}}}, "run_times": ["search of many r²SCAN relaxations, four at a time, in the small cell, 11 runs (96 to 97 atoms): 589 to 1,103 s each on 16 vCPUs (AMD EPYC).", "r²SCAN relaxation, in the main cell, 37 runs: 28 to 174 s each on 8 vCPUs (AMD EPYC, Intel Xeon).", "HSE06 band edges, in the primitive cell (8 atoms): 8 s on 32 vCPUs (AMD EPYC).", "r²SCAN band edges, in the primitive cell, 2 runs (8 atoms): 6 to 10 s each on 32 vCPUs (AMD EPYC).", "HSE06 relaxation, in the main cell, 14 runs: 5 to 16 s each on one H100.", "r²SCAN single point, in the main cell on 2×2×2 k-points, 20 runs: 33 to 100 s each on 16 vCPUs (AMD EPYC).", "r²SCAN single point, in the main cell, 8 runs: 20 to 45 s each on 8 vCPUs (AMD EPYC).", "r²SCAN relaxation, in the large cell: 31 s on 32 vCPUs (AMD EPYC).", "r²SCAN relaxation, in the large cell, 2 runs: 4 to 5 s each on one H100."]}